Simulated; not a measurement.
{"formula": "Sb4(P2Se6)3", "space_group": "P2_1/c", "property": "point defect", "of": {"defect": "S on Se's site", "site": ["Se", "4e", 0.4327, 0.1423, 0.3829]}, "method": {"name": "HSE06 supercell at one k-point, with the atoms held where r²SCAN+rVV10 left them after a search in PBEsol, and corrected for its size", "program": "VASP 6.6.1, with our DFT code for the band gap and the permittivities, and pydefect 0.10.1 for the correction", "known_error": "This sort of defect wasn't checked systematically, but donors' levels deeper than 0.1 eV were 0.3 eV from measured ones on average, and anion vacancies' 0.5 eV."}, "notes": ["An electron that might trap itself beside it wasn't sought. Only the nearest neighbours are listed, so longer bonds may be left out.", "The remaining notes are on the crystal's structure and ground state.", "The gap in r²SCAN+rVV10 is typically 20 to 30% too narrow, by our tests."], "structure": {"cell": {"a": 9.553, "b": 7.49, "c": 22.884, "beta": 113.64}, "sites": [["Sb", "4e", 0.0531, 0.0906, 0.343], ["Sb", "4e", 0.3896, 0.2129, 0.6422], ["P", "4e", 0.0752, 0.0704, 0.1439], ["P", "4e", 0.2472, 0.6491, 0.6856], ["P", "4e", 0.4229, 0.5477, 0.9513], ["Se", "4e", 0.1255, 0.1526, 0.0608], ["Se", "4e", 0.1483, 0.0537, 0.8811], ["Se", "4e", 0.1491, 0.2258, 0.7176], ["Se", "4e", 0.1578, 0.6498, 0.1077], ["Se", "4e", 0.1985, 0.5766, 0.9575], ["Se", "4e", 0.2242, 0.7487, 0.2698], ["Se", "4e", 0.4327, 0.1423, 0.3829], ["Se", "4e", 0.4739, 0.5356, 0.7025], ["Se", "4e", 0.4823, 0.1834, 0.053]], "relaxed_in": "r²SCAN+rVV10", "starting_structure": "a calculated one from the Materials Project"}, "values": {"host_band_gap_eV": 2.07, "stable_charges": [0], "transition_levels": []}, "ground_state": {"method": "r²SCAN+rVV10", "program": "our DFT code", "energy_above_hull_meV_per_atom": 0, "magnetic_order": "none"}, "notes_on_the_results": {"notes": ["Charges from +2 to −2 were calculated, in a supercell of 112 atoms whose images lie 12.1 Å apart. There, at one mean-value k-point, away from Γ, VASP relaxed 16 defect structures with PBEsol, and then, with r²SCAN+rVV10, the best at each charge that the defect held. A relaxation stops, often at its first step in the second functional, once it is predicted to gain under 4 meV more in the first or 8 meV in the second, and that gain is counted. One that runs out of steps may have up to 50 meV left. The size correction (after Kumagai and Oba) uses a static permittivity of 13 to 50 by axis. Of three sites it is on the one that is lowest at a charge of 0, by 0.00 and 0.03 eV in PBEsol. Its other charges were started only there, and on another site its levels may differ. Of the nine sites that Se has, only three were calculated.", "VASP then ran HSE06 on one of the defect's structures and on the perfect cell, with the atoms held. Those are the states that were stable in r²SCAN or might become so, and the hybrid hasn't tested any other charge. The valence-band top is the perfect cell's highest level, moved by r²SCAN's step from its k-point to the true top, and the gap of 2.1 eV is HSE06's by our DFT code. These values leave out spin–orbit coupling, which narrows the ground state's gap by 0.04 eV.", "The defect is neutral at every Fermi level, with no level found in the gap. No positive state was found to be stable in the gap. No negative state was found to be stable in the gap.", "Counting from the valence-band top, the study from r²SCAN+rVV10's energies, in the same gap, has no level in the gap.", "At a charge of 0, it has 1 P at 1.97 Å, where Se had 1 P at 2.15 Å."]}, "run_times": {"this_property": ["Our DFT code, r²SCAN single point, 2 runs (56 atoms): 18 s (9 k-points) and 47 s (32 k-points) on 16 vCPUs (AMD EPYC).", "Our DFT code, r²SCAN single point with band energies, 4 runs (56 atoms): from 33 s (18 k-points, bands at 4 k-points) to 1.9 min (9 k-points, bands at 32 k-points) on 16 vCPUs, summing to 4.7 min.", "Our DFT code, HSE06 single point with band energies (56 atoms, 4 k-points, bands at 3 k-points): 2.7 h on 32 vCPUs (AMD EPYC).", "Our DFT code, r²SCAN DFPT Γ-point phonons, permittivity and Born charges with their ground state (56 atoms, 12 k-points, 24-point k-mesh for the density and further k-points of its own for the field's response): 22 min on 16 vCPUs (AMD EPYC).", "Our DFT code, r²SCAN DFPT Γ-point phonons with their ground state (56 atoms, 40 k-points): 34 min on 16 vCPUs (AMD EPYC).", "pydefect, finite-size charge corrections, 12 runs: 2 to 6 s each on 4 vCPUs, summing to 38 s.", "Its runs, timed or not, include those on the perfect crystal, and the semilocal search for the defect's structures."]}}